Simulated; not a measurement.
{"material": "Pnma Ni₂Si(001) on Pm-3m Cu₃Au(100)", "family": "joints between two conductors", "design": {"substrate": "Cu3Au", "film": "Ni2Si", "fit": 1}, "method": "One abrupt interface between two stoichiometric slabs in vacuum, at 0 K, with the film strained to the substrate. Indices are on the axes of each space group's standard setting. Each crystal was relaxed beforehand in r²SCAN+rVV10 in VASP. The learned potential PET-MAD ranked its faces and endings, and with D3 chose the arrangement, and but for magnetic metals and some other magnets set the film's thinning and inner displacements and each slab's far face, which DFT holds as they are. r²SCAN+rVV10 in our DFT code (PAW, 480 eV, dipole correction) relaxed up to 6 Å on each side of the interface, and the same atoms of each slab alone, for up to three pairs of endings. The values are those of the pair with the highest work of separation less the cost of its two cuts, which is the potential's less what the bare slabs gain in DFT.", "check_against_measurements": {"summary": "The works were compared with published values for 30 pairs. The 6 pairs of solid elements, whose values rest on estimated surface energies, were 0.27 J/m² off (root mean square), but the 24 of a metal on a carbide, nitride or boride, mostly measured as liquid drops and then raised by 28% (the median by which the solid metals' calculated surface energies exceed their liquids' measured surface tensions), were 1.3 J/m² too high on average, and their differences hardly beat predicting none (1.15 against 1.26 J/m²). The work functions of 41 faces, nearly all of elements, were 0.31 eV off, and 0.11 eV too low on average. Works between other compounds, and the distance, are unchecked. About a fifth of the library was added after this comparison: most of its magnets, ordered alloys and semimetals, every crystal of over 24 atoms, and those with Pr, Nd or a noble gas.", "properties": {"work of separation": {"bar": "missed, with an error in a change of 1.18 J/m², against a bar of 0.45 and 1.44 for predicting no change", "least_change_taken_as_resolved": "1.45 J/m²"}, "contact potential": {"bar": "missed, with an error in a change of 0.41 eV, against a bar of 0.30 and 0.82 for predicting no change", "least_change_taken_as_resolved": "0.45 eV"}}}, "warnings": ["Nothing tests how far the two crystals would react in time, or whether this interface could be grown. Other faces, endings or oxygen contents can give very different values."], "caution": "Some of these results are doubtful; see the notes after them.", "substrate": {"formula": "Cu3Au", "space_group": "Pm-3m", "lattice_lengths_A": [3.726, 3.726, 3.726], "face": "(100)", "cells_in_the_ending": 1, "outer_planes_before_relaxing": "Cu₂, CuAu at 1.9 Å", "on_the_relaxed_bare_face": "each element's outermost atom lies at a depth of 0.0 Å for Cu and 1.8 Å for Au", "bare_work_function_eV": 4.59}, "film": {"formula": "Ni2Si", "space_group": "Pnma", "lattice_lengths_A": [4.913, 3.698, 6.996], "face": "(001)", "cells_in_the_ending": 1, "outer_planes_before_relaxing": "Ni, Si at 0.6 Å, Ni at 1.0 Å, Ni at 1.9 Å", "on_the_relaxed_bare_face": "each element's outermost atom lies at a depth of 0.0 Å for Ni and 0.4 Å for Si", "note": "The lattice lengths are the unstrained crystal's, and the bare levels the strained film's.", "bare_work_function_eV": 4.72}, "fit": "3 cells of Ni₂Si(001) on 4 of Cu₃Au(100), with [010] along [010], in 55.5 Å² and 136 atoms; the film is strained by +1.1% and +0.8% in the plane and −0.4% along its normal", "values": {"work_of_separation_J_per_m2": 3.6, "shortest_distance_across_A": 2.26, "contact_potential_eV": 0.14}, "standard_errors": {}, "definitions": {"work_of_separation_J_per_m2": "The energy to part the interface into two relaxed slabs, with the film still strained.", "shortest_distance_across_A": "The shortest distance between an atom of the substrate and one of the film.", "contact_potential_eV": "The film's work function less the substrate's, on the bare faces that join."}, "search": ["the learned potential PET-MAD, with D3's dispersion, relaxed 48 placings of 6 pairs of endings, and has a work of separation of 4.01 J/m² for this one", "Cu₃Au ends, before relaxing and in one cell of its face, in Cu₂, CuAu at 1.9 Å", "Ni₂Si ends, before relaxing and in one cell of its face, in Ni, Si at 0.6 Å, Ni at 1.0 Å, Ni at 1.9 Å"], "other_endings": ["in the same DFT with Ni₂Si ending in Ni, Si at 0.4 Å, Ni at 1.0 Å, Ni at 1.6 Å, which ranks 0.39 J/m² behind: contact potential −0.01 eV and work of separation 3.24 J/m², with a bare work function of 4.58 eV for Ni₂Si and Si–Cu nearest across (its joined cell's furthest atom, of Cu, moved 1.13 Å)", "in the same DFT with Ni₂Si ending in Si, Ni at 0.4 Å, Ni at 1.2 Å, Si at 1.6 Å, which ranks 0.43 J/m² behind: contact potential +0.40 eV and work of separation 3.24 J/m², with a bare work function of 4.99 eV for Ni₂Si and Si–Cu nearest across (its joined cell's furthest atom, of Si, moved 0.62 Å)"], "bonding": "shortest distance across 2.26 Å (Si–Cu, the film's atom first); contacts within 1.17 times their covalent radii and 0.7 Å of both atoms' shortest: Si–Cu 16.2 per nm² at 2.26–2.80 Å, Ni–Cu 50.4 per nm² at 2.40–2.74 Å", "structure": {"cell_A": [[3.726, 0.0, 0.0], [0.0, 14.904, 0.0], [0.0, 0.0, 40.96]], "symbols": "Cu Au Cu Cu Cu Au Cu Cu Cu Au Cu Cu Cu Au Cu Cu Cu Au Cu Cu Cu Au Cu Cu Cu Au Cu Cu Cu Au Cu Cu Cu Au Cu Cu Cu Au Cu Cu Cu Au Cu Cu Cu Au Cu Cu Cu Au Cu Cu Cu Au Cu Cu Cu Au Cu Cu Cu Au Cu Cu Ni Si Ni Ni Si Ni Ni Si Ni Ni Si Ni Ni Si Ni Ni Si Ni Ni Si Ni Ni Si Ni Ni Si Ni Ni Si Ni Ni Si Ni Ni Si Ni Ni Si Ni Ni Si Ni Ni Si Ni Ni Si Ni Ni Si Ni Ni Si Ni Ni Si Ni Ni Si Ni Ni Si Ni Ni Si Ni Ni Si Ni Ni Si Ni", "substrate_atoms": 64, "positions_from_the_learned_potential_A": [[1.86, 1.86, 6.93], [3.72, 14.9, 6.79], [0.0, 1.86, 8.65], [1.86, 14.9, 8.65], [1.86, 1.86, 10.5], [3.72, 14.9, 10.51], [0.0, 1.86, 12.35], [1.86, 0.0, 12.35], [1.86, 1.86, 14.21], [0.0, 0.0, 14.21], [0.0, 1.91, 16.14], [1.86, 0.16, 16.06], [1.86, 1.87, 18.14], [0.0, 0.02, 17.94], [3.72, 1.24, 20.34], [1.86, 14.62, 19.66], [1.86, 5.59, 6.93], [3.72, 3.72, 6.79], [0.0, 5.59, 8.65], [1.86, 3.72, 8.65], [1.86, 5.59, 10.5], [3.72, 3.73, 10.51], [0.0, 5.59, 12.35], [1.86, 3.73, 12.35], [1.86, 5.59, 14.21], [0.0, 3.73, 14.21], [3.72, 5.53, 16.09], [1.86, 3.68, 16.15], [1.86, 5.56, 17.87], [3.72, 3.72, 18.08], [0.0, 5.86, 20.31], [1.86, 4.01, 19.81], [1.86, 9.31, 6.93], [3.72, 7.45, 6.79], [0.0, 9.31, 8.65], [1.86, 7.45, 8.65], [1.86, 9.31, 10.5], [3.72, 7.45, 10.51], [0.0, 9.31, 12.35], [1.86, 7.45, 12.35], [1.86, 9.31, 14.21], [0.0, 7.45, 14.21], [0.0, 9.32, 15.99], [1.86, 7.33, 16.03], [1.86, 9.26, 17.51], [0.0, 7.46, 17.9], [1.87, 9.75, 19.75], [1.87, 7.35, 19.58], [1.86, 13.04, 6.93], [3.72, 11.18, 6.79], [0.0, 13.04, 8.65], [1.86, 11.17, 8.65], [1.86, 13.04, 10.5], [3.72, 11.18, 10.51], [0.0, 13.04, 12.35], [1.86, 11.18, 12.35], [1.86, 13.04, 14.21], [0.0, 11.18, 14.21], [3.72, 13.05, 16.01], [1.86, 11.19, 16.05], [1.86, 13.13, 17.53], [0.0, 11.15, 18.03], [1.87, 12.18, 19.63], [0.0, 11.01, 20.72], [0.0, 6.07, 34.17], [1.86, 9.87, 33.7], [1.86, 7.53, 33.34], [0.0, 9.14, 32.55], [0.0, 6.92, 32.12], [1.87, 10.6, 31.44], [1.86, 8.13, 30.89], [0.0, 9.38, 30.25], [0.0, 6.7, 29.86], [1.86, 9.99, 29.03], [1.86, 7.33, 28.67], [0.0, 8.56, 28.01], [0.0, 6.07, 27.41], [1.86, 9.81, 26.75], [1.86, 7.51, 26.42], [0.0, 9.21, 25.55], [0.0, 6.91, 25.21], [1.86, 10.65, 24.55], [1.87, 8.17, 24.05], [0.0, 9.35, 23.26], [0.0, 6.76, 22.92], [1.87, 10.01, 22.15], [1.87, 7.5, 21.84], [0.0, 8.51, 20.97], [0.0, 1.1, 34.17], [1.86, 4.9, 33.7], [1.86, 2.56, 33.34], [0.0, 4.17, 32.55], [0.0, 1.95, 32.12], [1.87, 5.63, 31.44], [1.86, 3.16, 30.89], [0.0, 4.41, 30.25], [0.0, 1.73, 29.86], [1.86, 5.02, 29.03], [1.86, 2.36, 28.67], [0.0, 3.59, 28.01], [0.0, 1.1, 27.41], [1.86, 4.85, 26.75], [1.86, 2.55, 26.37], [0.0, 4.21, 25.56], [0.0, 1.93, 25.15], [1.86, 5.66, 24.53], [1.86, 3.16, 23.85], [0.0, 4.53, 23.33], [0.0, 1.63, 22.87], [1.87, 5.17, 22.04], [1.86, 2.31, 21.59], [3.73, 3.58, 21.3], [0.0, 11.04, 34.17], [1.86, 14.84, 33.7], [1.86, 12.5, 33.34], [0.0, 14.11, 32.55], [0.0, 11.88, 32.12], [1.87, 0.67, 31.44], [1.86, 13.1, 30.89], [0.0, 14.35, 30.25], [0.0, 11.67, 29.86], [1.86, 0.05, 29.03], [1.86, 12.3, 28.67], [0.0, 13.52, 28.01], [0.0, 11.04, 27.41], [1.86, 14.78, 26.75], [1.86, 12.49, 26.44], [0.0, 14.19, 25.56], [0.0, 11.87, 25.26], [1.86, 0.7, 24.51], [1.86, 13.14, 24.07], [0.0, 14.28, 23.26], [0.0, 11.7, 23.02], [1.86, 0.02, 22.07], [1.86, 12.45, 21.88], [3.72, 13.53, 20.99]], "relaxed_positions_A": [[1.86, 1.86, 6.93], [3.72, 14.9, 6.79], [0.0, 1.86, 8.65], [1.86, 14.9, 8.65], [1.86, 1.86, 10.5], [3.72, 14.9, 10.51], [0.0, 1.86, 12.35], [1.86, 0.0, 12.35], [1.86, 1.86, 14.21], [0.0, 0.0, 14.21], [0.0, 1.92, 16.15], [1.86, 0.16, 16.07], [1.86, 1.89, 18.18], [0.0, 0.04, 17.97], [3.73, 1.18, 20.45], [1.86, 14.61, 19.7], [1.86, 5.59, 6.93], [3.72, 3.72, 6.79], [0.0, 5.59, 8.65], [1.86, 3.72, 8.65], [1.86, 5.59, 10.5], [3.72, 3.73, 10.51], [0.0, 5.59, 12.35], [1.86, 3.73, 12.35], [1.86, 5.59, 14.21], [0.0, 3.73, 14.21], [3.73, 5.52, 16.1], [1.86, 3.67, 16.15], [1.86, 5.57, 17.86], [3.73, 3.72, 18.12], [0.0, 5.91, 20.43], [1.86, 4.09, 19.83], [1.86, 9.31, 6.93], [3.72, 7.45, 6.79], [0.0, 9.31, 8.65], [1.86, 7.45, 8.65], [1.86, 9.31, 10.5], [3.72, 7.45, 10.51], [0.0, 9.31, 12.35], [1.86, 7.45, 12.35], [1.86, 9.31, 14.21], [0.0, 7.45, 14.21], [0.0, 9.33, 16.01], [1.86, 7.35, 16.03], [1.86, 9.26, 17.57], [0.0, 7.45, 17.91], [1.86, 9.74, 19.8], [1.86, 7.35, 19.6], [1.86, 13.04, 6.93], [3.72, 11.18, 6.79], [0.0, 13.04, 8.65], [1.86, 11.17, 8.65], [1.86, 13.04, 10.5], [3.72, 11.18, 10.51], [0.0, 13.04, 12.35], [1.86, 11.18, 12.35], [1.86, 13.04, 14.21], [0.0, 11.18, 14.21], [3.73, 13.05, 16.03], [1.86, 11.19, 16.07], [1.86, 13.13, 17.57], [0.0, 11.15, 18.05], [1.86, 12.19, 19.66], [0.0, 11.01, 20.75], [-0.0, 6.03, 34.22], [1.86, 9.83, 33.76], [1.86, 7.49, 33.39], [0.0, 9.1, 32.61], [0.0, 6.87, 32.17], [1.86, 10.56, 31.49], [1.86, 8.09, 30.94], [0.0, 9.34, 30.31], [0.0, 6.66, 29.92], [1.86, 9.95, 29.09], [1.86, 7.29, 28.73], [0.0, 8.51, 28.07], [0.0, 6.03, 27.46], [1.86, 9.77, 26.81], [1.86, 7.47, 26.48], [0.0, 9.19, 25.6], [0.0, 6.91, 25.26], [1.86, 10.65, 24.62], [1.86, 8.15, 24.07], [0.0, 9.36, 23.31], [0.0, 6.75, 22.98], [1.86, 10.01, 22.2], [1.86, 7.43, 21.86], [0.0, 8.52, 21.07], [-0.0, 1.06, 34.22], [1.86, 4.86, 33.76], [1.86, 2.52, 33.39], [0.0, 4.13, 32.61], [0.0, 1.91, 32.17], [1.86, 5.59, 31.49], [1.86, 3.12, 30.94], [0.0, 4.37, 30.31], [0.0, 1.69, 29.92], [1.86, 4.98, 29.09], [1.86, 2.32, 28.73], [0.0, 3.55, 28.07], [0.0, 1.06, 27.46], [1.86, 4.8, 26.81], [1.86, 2.51, 26.45], [0.0, 4.2, 25.6], [0.0, 1.94, 25.21], [1.86, 5.65, 24.6], [1.86, 3.16, 23.94], [0.0, 4.49, 23.35], [0.0, 1.68, 22.94], [1.86, 5.12, 22.11], [1.86, 2.34, 21.65], [3.73, 3.58, 21.29], [-0.0, 11.0, 34.22], [1.86, 14.79, 33.76], [1.86, 12.46, 33.39], [0.0, 14.06, 32.61], [0.0, 11.84, 32.17], [1.86, 0.62, 31.49], [1.86, 13.05, 30.94], [0.0, 14.31, 30.31], [0.0, 11.63, 29.92], [1.86, 0.01, 29.09], [1.86, 12.26, 28.73], [0.0, 13.48, 28.07], [0.0, 11.0, 27.46], [1.86, 14.74, 26.81], [1.86, 12.46, 26.49], [0.0, 14.17, 25.6], [0.0, 11.89, 25.3], [1.86, 0.7, 24.58], [1.86, 13.14, 24.09], [0.0, 14.33, 23.3], [0.0, 11.7, 23.07], [1.86, 0.05, 22.11], [1.86, 12.42, 21.92], [3.73, 13.53, 21.07]], "largest_force_eV_per_A": 0.027}, "notes_on_the_results": {"warnings": ["The joined cell has rearranged, moving an atom of Cu in Cu₃Au by 2.1 Å, and another search could end elsewhere."]}, "run_times": ["structure search with the learned potential PET-MAD and D3 (136 atoms): 470 s on 16 vCPUs (AMD EPYC).", "r²SCAN+rVV10 relaxation of a slab in our DFT code, 7 runs (64 to 136 atoms): 106 to 997 s each on 16 vCPUs (Intel Xeon).", "r²SCAN+rVV10 single point of a slab in our DFT code, 7 runs (64 to 136 atoms): 92 to 713 s each on 16 vCPUs (Intel Xeon)."]}